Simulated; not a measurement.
{"formula": "CaBiO2Br", "space_group": "P2_1/m", "property": "Bader charges", "method": {"name": "r²SCAN, with Bader's analysis of the density", "program": "our DFT code", "known_error": "In our tests on over 100 crystals, our DFT code's and VASP's mean charges of an element differed by 0.01 e in the median, and by about 0.3 e at most, in perchlorates, where our DFT code's match a calculation with all the electrons."}, "notes": ["Sites are numbered by element in the order of the structure's list, and are given only where an element's atoms differ by 0.05 e or more.", "A Bader charge is not an oxidation state: in a salt it's usually smaller, and in an alloy it also counts how the atoms share the space.", "Our own script averages the atoms' charges, and gives any maximum of the density on a bond between two like atoms of a non-metal or metalloid to those atoms.", "The values leave out spin–orbit coupling.", "The remaining notes are on the crystal's structure and ground state.", "With spin–orbit coupling a gap in r²SCAN is usually too narrow, so it needn't be nearer the real one than the gap without."], "values": {"mean_charges_e": {"Ca": 1.59, "Bi": 1.84, "O": -1.32, "Br": -0.8}, "charges_of_unlike_sites_e": {"O1": -1.28, "O2": -1.36}, "mean_basin_volumes_Å3": {"Ca": 12.9, "Bi": 23.0, "O": 15.3, "Br": 38.8}}, "structure": {"cell": {"a": 6.757, "b": 4.131, "c": 7.803, "beta": 104.6}, "sites": [["Ca", "2e", 0.1619, 0.25, 0.4187], ["Bi", "2e", 0.1665, 0.25, 0.9055], ["O", "2e", 0.9761, 0.25, 0.1004], ["O", "2e", 0.9899, 0.25, 0.6432], ["Br", "2e", 0.5558, 0.25, 0.3074]], "relaxed_in": "r²SCAN", "starting_structure": "a calculated one, made by putting other elements into a structure from the Materials Project or the Crystallography Open Database and relaxing it with the learned potential PET-OMat"}, "ground_state": {"method": "r²SCAN", "program": "our DFT code", "energy_above_hull_meV_per_atom": 0, "magnetic_order": "none"}, "notes_on_the_results": {"notes": ["The remaining notes are on the crystal's structure and ground state.", "Without spin–orbit coupling, a wide gap in r²SCAN of an oxide of Bi is typically within about 10% of the measured edge of absorption."]}, "run_times": {"this_property": ["Our DFT code, r²SCAN single point with Bader charges (10 atoms, 180 k-points): 22 s on 4 vCPUs (Intel Xeon)."]}}